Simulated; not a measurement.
{"formula": "Mg2CdS3", "space_group": "Fdd2", "property": "Bader charges", "method": {"name": "r²SCAN, with Bader's analysis of the density", "program": "our DFT code", "known_error": "In our tests on over 100 crystals, our DFT code's and VASP's mean charges of an element differed by 0.01 e in the median, and by about 0.3 e at most, in perchlorates, where our DFT code's match a calculation with all the electrons."}, "notes": ["Sites are numbered by element in the order of the structure's list, and are given only where an element's atoms differ by 0.05 e or more.", "A Bader charge is not an oxidation state: in a salt it's usually smaller, and in an alloy it also counts how the atoms share the space.", "Our own script averages the atoms' charges, and gives any maximum of the density on a bond between two like atoms of a non-metal or metalloid to those atoms.", "The remaining notes are on the crystal's structure and ground state.", "The gap in r²SCAN is typically 20 to 30% too narrow, by our tests."], "values": {"mean_charges_e": {"Mg": 1.68, "Cd": 0.93, "S": -1.43}, "charges_of_unlike_sites_e": {"S1": -1.49, "S2": -1.31, "S3": -1.49}, "mean_basin_volumes_Å3": {"Mg": 6.4, "Cd": 20.6, "S": 36.0}}, "structure": {"cell": {"a": 8.103, "b": 24.311, "c": 11.465}, "sites": [["Mg", "8a", 0, 0, 0], ["Mg", "8a", 0, 0, 0.4993], ["Mg", "16b", 0.0006, 0.166, 0.4989], ["Cd", "16b", 0.0008, 0.3319, 0.4992], ["S", "16b", 0.0002, 0.2465, 0.3702], ["S", "16b", 0.0075, 0.0814, 0.8751], ["S", "16b", 0.0075, 0.4171, 0.8774]], "relaxed_in": "r²SCAN", "starting_structure": "a calculated one from the Alexandria database"}, "ground_state": {"method": "r²SCAN", "program": "our DFT code", "energy_above_hull_meV_per_atom": 21, "magnetic_order": "none"}, "run_times": {"this_property": ["Our DFT code, r²SCAN single point with Bader charges (24 atoms, 96 k-points): 18 s on 16 vCPUs (AMD EPYC)."]}}